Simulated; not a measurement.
{"formula": "La2Pd4BiAs3", "space_group": "P-4m2", "property": "Bader charges", "method": {"name": "r²SCAN, with Bader's analysis of the density", "program": "our DFT code", "known_error": "In our tests on over 100 crystals, our DFT code's and VASP's mean charges of an element differed by 0.01 e in the median, and by about 0.3 e at most, in perchlorates, where our DFT code's match a calculation with all the electrons."}, "notes": ["Sites are numbered by element in the order of the structure's list, and are given only where an element's atoms differ by 0.05 e or more.", "A Bader charge is not an oxidation state: in a salt it's usually smaller, and in an alloy it also counts how the atoms share the space.", "Our own script averages the atoms' charges, and gives any maximum of the density on a bond between two like atoms of a non-metal or metalloid to those atoms.", "Electrons between the atoms, as in an electride, count as an atom's unless the density has a maximum there.", "The values leave out spin–orbit coupling."], "values": {"mean_charges_e": {"La": 1.63, "Pd": -0.5, "Bi": 0.23, "As": -0.5}, "charges_of_unlike_sites_e": {"Pd1": -0.38, "Pd2": -0.38, "Pd3": -0.62, "As1": -0.46, "As2": -0.51}, "mean_basin_volumes_Å3": {"La": 22.4, "Pd": 19.7, "Bi": 24.1, "As": 20.6}}, "structure": {"cell": {"a": 4.381, "c": 10.917}, "sites": [["La", "2g", 0, 0.5, 0.2259], ["Pd", "1a", 0, 0, 0], ["Pd", "1b", 0.5, 0.5, 0], ["Pd", "2g", 0, 0.5, 0.6503], ["Bi", "1c", 0.5, 0.5, 0.5], ["As", "1d", 0, 0, 0.5], ["As", "2g", 0, 0.5, 0.874]], "relaxed_in": "r²SCAN", "starting_structure": "a calculated one from the Alexandria database"}, "ground_state": {"method": "r²SCAN", "program": "our DFT code", "energy_above_hull_meV_per_atom": 80, "magnetic_order": "none"}, "run_times": {"this_property": ["Our DFT code, r²SCAN single point with Bader charges (10 atoms, 432 k-points): 49 s on 4 vCPUs (Intel Xeon)."]}}